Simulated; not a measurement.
{"formula": "C10H8Hg2N6S4", "space_group": "C2/c", "property": "electric field gradients and quadrupole couplings", "method": {"name": "r²SCAN+rVV10", "program": "dft", "known_error": "These runs use's own PAW data, which differ from the ground state's."}, "notes": ["The gradients are for atoms at rest. Vzz is the tensor's principal value of largest size. A coupling is the size of eQVzz/h, for the isotope's tabulated quadrupole moment Q (Stone, IAEA, INDC(NDS)-0833, 2021). A site's number counts its element's sites in the structure's order.", "Spin–orbit coupling is left out, which can move the gradients at and beside Hg. In our tests it moved some heavy elements' by next to nothing, and Bi's in Bi₂Se₃ by over half.", "We haven't compared a gradient at Hg with measurement, so the known error doesn't cover it.", "Our tests had no ²H, and no ¹⁴N in a molecule. Where water or a CH₃, NH₃ or NH₄ group turns, a measured coupling is an average, and can be far smaller.", "The remaining notes are on the crystal's structure and ground state.", "The gap in r²SCAN+rVV10 is typically 20 to 30% too narrow, by our tests."], "caution": "Some of these results are doubtful; see the notes after them.", "values": {"sites": {"Hg": {"Vzz_1e21_V_per_m2": -42.5, "asymmetry": 0.33, "Vzz_axis": "towards a neighbouring S", "isotope": "201Hg", "quadrupole_coupling_size_MHz": 398, "highest_NQR_line_MHz": 202}, "C1": {"Vzz_1e21_V_per_m2": 1.08, "asymmetry": 0.27}, "C2": {"Vzz_1e21_V_per_m2": -3.24, "asymmetry": 0.07}, "C3": {"Vzz_1e21_V_per_m2": -3.42, "asymmetry": 0.03}, "C4": {"Vzz_1e21_V_per_m2": 3.21, "asymmetry": 0.65}, "C5": {"Vzz_1e21_V_per_m2": 2.99, "asymmetry": 0.59}, "N1": {"Vzz_1e21_V_per_m2": -6.75, "asymmetry": 0.35, "isotope": "14N", "quadrupole_coupling_size_MHz": 3.33, "highest_NQR_line_MHz": 2.8}, "N2": {"Vzz_1e21_V_per_m2": -5.55, "asymmetry": 0.4, "isotope": "14N", "quadrupole_coupling_size_MHz": 2.74, "highest_NQR_line_MHz": 2.33}, "N3": {"Vzz_1e21_V_per_m2": -7.97, "asymmetry": 0.43, "isotope": "14N", "quadrupole_coupling_size_MHz": 3.94, "highest_NQR_line_MHz": 3.37}, "H1": {"Vzz_1e21_V_per_m2": 2.64, "asymmetry": 0.05, "isotope": "2H", "quadrupole_coupling_size_MHz": 0.183, "highest_NQR_line_MHz": 0.139}, "H2": {"Vzz_1e21_V_per_m2": 2.7, "asymmetry": 0.02, "isotope": "2H", "quadrupole_coupling_size_MHz": 0.187, "highest_NQR_line_MHz": 0.141}, "H3": {"Vzz_1e21_V_per_m2": 2.68, "asymmetry": 0.04, "isotope": "2H", "quadrupole_coupling_size_MHz": 0.185, "highest_NQR_line_MHz": 0.14}, "H4": {"Vzz_1e21_V_per_m2": 2.62, "asymmetry": 0.09, "isotope": "2H", "quadrupole_coupling_size_MHz": 0.181, "highest_NQR_line_MHz": 0.14}, "S1": {"Vzz_1e21_V_per_m2": 20.2, "asymmetry": 0.99, "isotope": "33S", "quadrupole_coupling_size_MHz": 33.8, "highest_NQR_line_MHz": 19.5}, "S2": {"Vzz_1e21_V_per_m2": 20.1, "asymmetry": 0.97, "isotope": "33S", "quadrupole_coupling_size_MHz": 33.7, "highest_NQR_line_MHz": 19.3}}}, "structure": {"cell": {"a": 15.035, "b": 10.894, "c": 11.133, "beta": 114.55}, "sites": [["Hg", "8f", 0.2395, 0.0893, 0.1021], ["C", "8f", 0.0598, 0.1637, 0.4542], ["C", "8f", 0.1259, 0.4676, 0.1249], ["C", "8f", 0.1342, 0.0519, 0.7999], ["C", "8f", 0.1596, 0.2077, 0.4801], ["C", "8f", 0.1745, 0.3234, 0.4384], ["N", "8f", 0.1356, 0.3835, 0.0664], ["N", "8f", 0.143, 0.0245, 0.2322], ["N", "8f", 0.2374, 0.1353, 0.5425], ["H", "8f", 0.0104, 0.2403, 0.4433], ["H", "8f", 0.0296, 0.1107, 0.3628], ["H", "8f", 0.0608, 0.1041, 0.5333], ["H", "8f", 0.113, 0.3845, 0.3883], ["S", "8f", 0.1069, 0.4117, 0.7026], ["S", "8f", 0.116, 0.1602, 0.8919]], "relaxed_in": "r²SCAN+rVV10", "starting_structure": "a measured one from the Crystallography Open Database"}, "ground_state": {"method": "r²SCAN+rVV10", "program": "dft", "energy_above_hull_meV_per_atom": 285, "magnetic_order": "none"}, "notes_on_the_results": {"notes": ["Where the asymmetry is near 1, Vzz's sign and axis say little."]}, "run_times": {"this_property": ["r²SCAN+rVV10 single point with electric field gradients (60 atoms, 48 k-points): 39 s on 4 vCPUs (Intel Xeon)."]}}